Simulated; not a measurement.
{"formula": "Ga3AlAs4", "space_group": "P-43m", "property": "infrared spectrum", "method": {"name": "r²SCAN, from the harmonic vibrations at Γ and the Born charges", "program": "dft", "known_error": "In our tests of r²SCAN on 200 measured infrared and Raman lines of 41 crystals, half of the frequencies were within 1.6% and nine in ten within 7%, soft ones worst, but no intensity was compared with a measurement."}, "notes": ["By symmetry, the optical modes are A1 + E, seen in Raman spectra alone; 4T2, seen in both Raman and infrared spectra; and 2T1, seen in neither.", "The lines are at their harmonic, transverse frequencies. Stability away from Γ wasn't calculated. Intensities are areas, averaged over directions and for a mole of the formula as it's written. A relative one has the largest as 100, and is null where symmetry forbids the line. Only the main shares of the kinetic energy are given. A line with no motion named may still stretch bonds.", "The remaining notes are on the crystal's structure and ground state.", "The gap in r²SCAN is typically 20 to 30% too narrow, by our tests."], "structure": {"cell": {"a": 5.671}, "sites": [["Ga", "3c", 0, 0.5, 0.5], ["Al", "1a", 0, 0, 0], ["As", "4e", 0.2498, 0.2498, 0.2498]], "relaxed_in": "r²SCAN", "starting_structure": "an ordered model of a disordered alloy, made by putting other elements into a structure from the Materials Project or the Crystallography Open Database and relaxing it with the learned potential PET-OMat"}, "values": {"infrared_active_lines": 4, "strongest_line_cm-1": 257, "its_intensity_km_per_mol": 1013, "total_intensity_km_per_mol": 1776, "highest_polar_longitudinal_frequency_cm-1": 370, "lines": [{"frequency_cm-1": 81, "symmetry": "T1", "relative_intensity": null, "raman_active": false, "kinetic_energy": "Ga 57%, As 43%"}, {"frequency_cm-1": 95, "symmetry": "T2", "relative_intensity": 0, "raman_active": true, "kinetic_energy": "As 55%, Ga 31%"}, {"frequency_cm-1": 218, "symmetry": "E", "relative_intensity": null, "raman_active": true, "kinetic_energy": "As 100%"}, {"frequency_cm-1": 225, "symmetry": "A1", "relative_intensity": null, "raman_active": true, "kinetic_energy": "As 100%"}, {"frequency_cm-1": 241, "symmetry": "T2", "relative_intensity": 0, "raman_active": true, "kinetic_energy": "Ga 73%, As 26%", "motion": "stretches Ga–As"}, {"frequency_cm-1": 246, "symmetry": "T1", "relative_intensity": null, "raman_active": false, "kinetic_energy": "As 57%, Ga 43%", "motion": "stretches Ga–As"}, {"frequency_cm-1": 257, "symmetry": "T2", "relative_intensity": 100, "raman_active": true, "kinetic_energy": "Ga 54%, As 45%", "motion": "stretches Ga–As"}, {"frequency_cm-1": 360, "symmetry": "T2", "relative_intensity": 75, "raman_active": true, "kinetic_energy": "Al 80%, As 18%", "motion": "stretches Al–As"}]}, "ground_state": {"method": "r²SCAN", "program": "dft", "energy_above_hull_meV_per_atom": 3, "magnetic_order": "none"}, "notes_on_the_results": {"notes": ["The Born charges, as means over directions and each element's atoms, are 2.20 for Ga, 2.02 for Al and −2.15 for As. A flat surface's strongest phonon polariton, at which the permittivity is −1, lies at 369 cm⁻¹."]}, "run_times": {"this_property": ["r²SCAN DFPT Γ-point phonons, permittivity and Born charges with their ground state (8 atoms, 128 k-points, 432-point k-mesh for the density and further k-points of its own for the field's response): 35 s on 16 vCPUs (AMD EPYC)."]}}